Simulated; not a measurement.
{"formula": "Sn2SeS3", "space_group": "Pm", "property": "band gap under pressure", "method": {"name": "r²SCAN+rVV10, from cells of slightly less and more volume with the shape and atoms relaxed, at 0 K", "program": "dft", "known_error": "In our tests of r²SCAN on nine mostly stiff crystals without moments, the gap's dE/d ln V was on average 1.0 eV from the measured one and its dE/dP 7 meV per GPa, though a soft crystal's error per GPa can be many times that."}, "notes": ["Its molecules, chains or layers are only weakly bound to one another, so the modulus, and any slope per GPa, is rough.", "The slopes leave out spin–orbit coupling, which can change them.", "The remaining notes are on the crystal's structure and ground state.", "The gap in r²SCAN+rVV10 is typically 20 to 30% too narrow, by our tests."], "caution": "Some of these results are doubtful; see the notes after them.", "values": {"gap_slope_with_pressure_meV_per_GPa": -21.4, "gap_slope_with_log_volume_eV": 0.53, "least_direct_gap_slope_with_log_volume_eV": 0.25, "hydrostatic_bulk_modulus_GPa": 24.6}, "structure": {"cell": {"a": 6.049, "b": 3.703, "c": 6.408, "beta": 89.96}, "sites": [["Sn", "1a", 0, 0, 0], ["Sn", "1b", 0.003, 0.5, 0.4965], ["Se", "1a", 0.7362, 0, 0.664], ["S", "1a", 0.2435, 0, 0.3305], ["S", "1b", 0.2413, 0.5, 0.8322], ["S", "1b", 0.7616, 0.5, 0.1664]], "relaxed_in": "r²SCAN+rVV10", "starting_structure": "a calculated one from the Open Quantum Materials Database"}, "ground_state": {"method": "r²SCAN+rVV10", "program": "dft", "energy_above_hull_meV_per_atom": 6, "band_gap_eV": 1.33, "band_gap_with_spin_orbit_eV": 1.3, "magnetic_order": "none"}, "notes_on_the_results": {"notes": ["With 2% less and more volume (steps of 0.02 in ln V), and the shape and atoms relaxed, the pressure changes by +0.55 and −0.43 GPa, which is a bulk modulus of 24.6 GPa. Each 1% of volume changes a by 0.82%, b by 0.09% and c by 0.09%, and the angles too.", "The r²SCAN+rVV10 gap changes by −10 meV when squeezed and by +11 meV when stretched, so dE/d ln V is 0.53 eV and dE/dP is −21.4 meV per GPa.", "The least direct gap changes by −4 meV when squeezed and by +7 meV when stretched, so its dE/d ln V is 0.25 eV and its dE/dP is −10.4 meV per GPa.", "A slope of under 1 eV in the volume is within the method's error, so even its sign is unsure."]}, "run_times": {"this_property": ["r²SCAN+rVV10 relaxation in a fixed cell, 7 runs (6 atoms, 240 k-points): from 8 s (1 step) to 20 s (5 steps) on 16 vCPUs (AMD EPYC), summing to 1.7 min.", "r²SCAN+rVV10 single point with band energies, 3 runs (6 atoms, bands at 49 k-points): from 10 s (72 k-points) to 12 s (60 k-points) on 4 vCPUs (AMD EPYC), summing to 32 s.", "Together these used 29 vCPU-minutes."]}}